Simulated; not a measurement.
{"formula": "Dy3ReO7", "space_group": "C222_1", "property": "lattice thermal conductivity", "of": {"temperature_K": 300}, "method": {"name": "the phonons' Boltzmann equation with three-phonon, four-phonon and isotope scattering but none by spins, and wave-like tunnelling between branches, on forces from r²SCAN", "program": "Our DFT code, phono3py 4.13 and FourPhonon 1.3, with our own scripts for the force constants", "known_error": "In our test of r²SCAN near 300 K on 44 crystals that are bonded in three dimensions, it lay typically 13% above single crystals' measured values and 50% above polycrystals', and one in ten was off by a factor of 2. None of those was a metal or a magnet, or held hydrogen."}, "notes": ["The crystal is taken as perfectly ordered, and any mixing of its elements on one kind of site, as in a solid solution, would usually lower the conductivity, and greatly if their masses differ widely.", "The conductivity is a mean over directions, for the perfect lattice as it is at 0 K, whether or not that survives to this temperature.", "The force constants were fitted to the forces in 70 randomly displaced supercells, with Born charges found by perturbation theory in our DFT code with PBEsol+U, on the crystal as relaxed in that, with a U of 2.5 eV on Re.", "The forces are those of the antiferromagnetic state that was calculated, at 0 K. Heat that the spins carry is left out, and so is their scattering of phonons. That scattering would lower the lattice's part, above all where the spins are disordered. In our test at 300 K, MnF₂, MnO and MnTe, and NiO and Fe₂O₃ with a U, came out at 0.7 to 1.4 times their measured conductivities, but Cr₂O₃ at 3.4 times.", "The strongest bonds set the cubic forces' share, which says little of a loosely held atom.", "The carriers' medians are weighted by the heat that each mode carries, and that of the free path needn't be the product of the other two. These medians follow whichever modes still carry the heat, so more scattering can raise them.", "Branches are counted from the lowest at each wavevector.", "The phonons' mesh has 250 wavevectors, and a listed mode's share of the heat is that of all its equivalent wavevectors together. The modes nearest Γ also stand for the longer waves that the mesh misses, so their shares, and those of the lowest frequencies, depend on the mesh.", "Tunnelling between branches is in the conductivity, and is left out of the shares of the heat and of the medians.", "The 4f levels of Dy, which scatter phonons and hold heat in a real crystal, are left out.", "An element's sites are numbered in the order in which the structure lists them.", "The heat capacity and the diffusivity too are the vibrations' alone.", "Wavevectors q are in the reciprocal axes of the conventional cell. After ≡ comes the shortest equivalent one.", "Our tests of these vibrations against measurement had no crystal with a partly filled 4f shell in the core.", "The values leave out spin–orbit coupling.", "The remaining notes are on the crystal's structure and ground state.", "Dy is calculated as trivalent, with its 4f electrons held in the core, so their moment and levels are left out. Its PAW file is pslibrary's, regenerated with an added f projector that was set by agreement with VASP.", "r²SCAN can choose the wrong magnetic order, or give one to a crystal that really has none."], "caution": "The crystal's structure or ground state is in some doubt; see the notes after the results.", "values": {"conductivity_W_per_m_K": 3.2, "conductivity_by_axis_W_per_m_K": {"a": 2.5, "b": 2.8, "c": 4.3}, "isotopically_pure_conductivity_W_per_m_K": 3.2, "conductivity_in_100_nm_grains_W_per_m_K": 2.2, "conductivity_by_axis_within_one_100_nm_grain_W_per_m_K": {"a": 1.8, "b": 2.1, "c": 2.9}, "frequency_below_which_heat_is_carried_in_100_nm_grains_cm-1": {"50%": 61, "90%": 197}, "percent_of_heat_by_the_lowest_three_branches_in_100_nm_grains": 62, "lattice_thermal_diffusivity_mm2_per_s": 1.3, "isochoric_heat_capacity_MJ_per_m3_K": 2.5, "heat_carriers": {"median_free_path_nm": 33, "median_speed_km_per_s": 2.7, "median_lifetime_ps": 12, "percent_of_heat_capacity_that_carries_half_the_heat": 0.4}, "frequency_below_which_heat_is_carried_cm-1": {"50%": 50, "90%": 160}, "percent_of_heat_by_frequency_cm-1": {"0 to 50": 48, "50 to 100": 32, "100 to 150": 8, "150 to 200": 5, "200 to 250": 1, "250 to 300": 1, "over 300": 5}, "percent_of_heat_by_branch": {"1": 22, "2": 34, "3": 19, "4": 2, "5": 2, "6": 1, "7 to 66": 21}, "modes_that_carry_the_most_heat": [{"branch": 3, "at": "q = (0, 0, 1/5)", "equivalent_wavevectors": 2, "frequency_cm-1": 53, "speed_km_per_s": 5.6, "lifetime_ps": 27, "percent_of_heat": 7.8}, {"branch": 2, "at": "q = (1/5, 0, 0)", "equivalent_wavevectors": 2, "frequency_cm-1": 26, "speed_km_per_s": 2.8, "lifetime_ps": 89, "percent_of_heat": 6.2}, {"branch": 1, "at": "q = (0, 0, 1/5)", "equivalent_wavevectors": 2, "frequency_cm-1": 26, "speed_km_per_s": 2.9, "lifetime_ps": 66, "percent_of_heat": 5.0}, {"branch": 2, "at": "q = (0, 0, 1/5)", "equivalent_wavevectors": 2, "frequency_cm-1": 30, "speed_km_per_s": 3.1, "lifetime_ps": 50, "percent_of_heat": 4.5}, {"branch": 2, "at": "q = (1/5, 1/5, 0)", "equivalent_wavevectors": 4, "frequency_cm-1": 33, "speed_km_per_s": 2.8, "lifetime_ps": 36, "percent_of_heat": 3.9}, {"branch": 1, "at": "q = (0, 1/5, 1/5)", "equivalent_wavevectors": 4, "frequency_cm-1": 32, "speed_km_per_s": 2.7, "lifetime_ps": 36, "percent_of_heat": 3.7}, {"branch": 2, "at": "q = (0, 1/5, 1/5)", "equivalent_wavevectors": 4, "frequency_cm-1": 33, "speed_km_per_s": 2.7, "lifetime_ps": 26, "percent_of_heat": 2.7}, {"branch": 2, "at": "q = (0, 1/5, 0)", "equivalent_wavevectors": 2, "frequency_cm-1": 20, "speed_km_per_s": 3.1, "lifetime_ps": 48, "percent_of_heat": 2.5}], "heat_capacity_weighted_anharmonic_linewidth_percent_of_frequency": 3.0, "cubic_forces_at_classical_thermal_displacements_percent_of_harmonic": 15, "four_phonon_percent_of_heat_carrying_phonons_scattering": 9, "tunnelling_percent_of_conductivity": 16}, "structure": {"cell": {"a": 7.481, "b": 10.454, "c": 7.38}, "sites": [["Dy", "4a", 0.0397, 0, 0], ["Dy", "8c", 0.2316, 0.2681, 0.7576], ["Re", "4a", 0.5021, 0, 0], ["O", "4b", 0, 0.1302, 0.25], ["O", "4b", 0, 0.574, 0.25], ["O", "4b", 0, 0.8635, 0.25], ["O", "8c", 0.174, 0.3703, 0.0391], ["O", "8c", 0.2034, 0.378, 0.4764]], "relaxed_in": "r²SCAN", "starting_structure": "a calculated one from the Materials Project"}, "ground_state": {"method": "r²SCAN", "program": "our DFT code", "energy_above_hull_meV_per_atom": 25, "magnetic_order_without_4f_moments": "antiferromagnetic"}, "notes_on_the_results": {"notes": ["The conductivity would be 10% higher without four-phonon scattering, and unchanged in the relaxation-time approximation.", "Our own correction for the longest sound waves, which phono3py's mesh samples poorly, gives 18% of the conductivity.", "The grains' walls are taken to scatter every phonon. The conductivity in grains includes 0.52 W/(m K) of tunnelling, which was calculated again with the walls' scattering added to the modes' widths. The values by axis within one grain include tunnelling.", "Tunnelling isn't calculated again for the mean values without four-phonon scattering and with one isotope of each element, but is held at 0.52 W/(m K).", "By the fitted force constants, the lowest optical mode at Γ is 79 cm⁻¹, with 70% of its kinetic energy on Dy (51% on Dy1 and 19% on Dy2) and 26% on O (22% on O4); and the lowest mode of the waves that double the cell, at the zone-boundary point q = (1, 0, 0) ≡ (0, 1, 0), is 15 cm⁻¹, with 56% of its kinetic energy on Dy (37% on Dy2 and 19% on Dy1) and 43% on O (30% on O4). Under 40 cm⁻¹ the fit can be off by tens of cm⁻¹, and can hide a weak instability. A mode can be low because its atoms are heavy, so these shares needn't show which atom is held most loosely.", "A separate calculation of its harmonic spectrum, by frozen waves, found no imaginary mode at its own wavevectors.", "The remaining notes are on the crystal's structure and ground state.", "Without a U, the gap in r²SCAN of a compound with moments on an open d shell can be several times too narrow.", "The ground state leaves out spin–orbit coupling, which is strong on Re, and can change or remove the moments, and with them the order and any gap."]}, "run_times": {"this_property": ["Drawing of randomly displaced supercells: 2 s on 4 vCPUs (Intel Xeon).", "Our DFT code, r²SCAN single point, 74 runs (spin-polarised): from 24 s (66 atoms, 2×2×2 k-mesh) to 4.4 min (110 atoms, 18 k-points) on 16 vCPUs (AMD EPYC), summing to 82 min.", "Our DFT code, PBEsol+U single point, 4 runs (22 atoms, spin-polarised): from 14 s (16 k-points, light settings) to 43 s (36 k-points) on 4 vCPUs (AMD EPYC), summing to 1.8 min.", "Our DFT code, PBEsol+U single point (22 atoms, 128 k-points, spin-polarised): 30 s on 16 vCPUs (AMD EPYC).", "Our DFT code, PBEsol+U search for the lowest filling of the orbitals, 2 runs (22 atoms, 8 k-points, spin-polarised, light settings): 11 to 53 s each on 4 vCPUs (AMD EPYC).", "Our DFT code, PBEsol+U relaxation (22 atoms, 60 k-points, spin-polarised, 6 steps): 1.8 min on 16 vCPUs (AMD EPYC).", "Our DFT code, PBEsol+U single point with band energies, 2 runs (22 atoms, 128 k-points, spin-polarised): 38 s (bands at 10 k-points) and 79 s (bands at 144 k-points) on 16 vCPUs (AMD EPYC).", "Our DFT code, PBEsol+U DFPT permittivity and Born charges with their ground state (22 atoms, 72 k-points, 288-point k-mesh for the field's response in a reduced basis, spin-polarised): 8.0 min on 16 vCPUs (AMD EPYC).", "phono3py and FourPhonon, phonon Boltzmann transport with three-phonon scattering and randomly sampled four-phonon processes, after a fit of force constants to given forces (22 atoms, 250 three-phonon q-points): 7.4 min on 16 vCPUs (AMD EPYC).", "Together these used 27 vCPU-hours."]}}